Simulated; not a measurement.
{"formula": "Ca2CoWO6", "space_group": "C2/m", "property": "relaxed structure and formation energy", "method": {"name": "r²SCAN+U (U = 2.3 eV on Co and 3 eV on W)", "program": "dft", "known_error": "On oxides and halides with a U in our tests, it missed measured formation enthalpies by 0.03 eV per atom and volumes by 1% on average. Its competing phases and elements may have used any of our builds. Put on one zero, their energies agreed within 0.13 meV per atom in nine of ten, but about one magnetic run in fifty ended in another state."}, "notes": ["A learned potential took the relaxation's first steps, and DFT finished it. No distortion of lower symmetry was looked for, except any that an order of spins or orbitals brings, so the crystal may be unstable against one.", "The values with spin–orbit coupling rest on a further run, with no atom moved and the spins started along c. All the others leave it out.", "The hull is built from a list of measured and predicted phases of these elements, in the same method. Most of those were relaxed by a learned potential and then loosely by DFT, which in a few left the potential's cell as it was.", "The energies of the metals with a U, and of O₂, F₂ and Cl₂, each have a shift that is fitted to measured formation enthalpies.", "A label such as O1 counts that element's sites, in the structure's order.", "The formation energy is relative to fcc Ca, Co's fitted energy, W's fitted energy and O₂'s fitted energy.", "Its gap is called direct or indirect in the zone of the magnetic cell, which is twice as large as the crystal's primitive cell and folds its bands.", "The formation energy isn't corrected for spin–orbit coupling.", "In our tests on oxides, the gap in r²SCAN with a U missed measured ones by 0.5 eV on average, and was about as often too wide as too narrow.", "r²SCAN+U can choose the wrong magnetic order, or give one to a crystal that really has none."], "caution": "Some of these results are doubtful; see the notes after them.", "structure": {"cell": {"a": 9.502, "b": 5.498, "c": 5.501, "beta": 125.12}, "sites": [["Ca", "4i", 0.2505, 0, 0.7314], ["Co", "2a", 0, 0, 0], ["W", "2d", 0, 0.5, 0.5], ["O", "4i", 0.2641, 0, 0.1639], ["O", "8j", 0.0551, 0.2572, 0.3169]], "relaxed_in": "r²SCAN+U (U = 2.3 eV on Co and 3 eV on W)", "before_relaxation": {"source": "a calculated one from the Alexandria database", "space_group": "C2/m", "cell": {"a": 9.642, "b": 5.573, "c": 5.554, "beta": 125.07}, "sites": [["Ca", "4i", 0.2506, 0, 0.7292], ["Co", "2a", 0, 0, 0], ["W", "2d", 0, 0.5, 0.5], ["O", "4i", 0.2638, 0, 0.1602], ["O", "8j", 0.0566, 0.256, 0.3172]]}}, "values": {"formation_energy_eV_per_atom": -2.608, "energy_above_hull_meV_per_atom": 26, "band_gap_eV": 2.46, "gap_is_direct": false, "least_direct_gap_eV": 2.57, "density_g_per_cm3": 5.92, "volume_Å3_per_atom": 11.75, "magnetic_order": "antiferromagnetic", "kind_of_order_is_decided_in_this_method": true, "net_moment_μB_per_formula_unit": 0.0, "band_gap_with_spin_orbit_eV": 2.43, "dimensions_of_bonding": 3, "is_polar": false, "nearest_neighbours_Å": {"W–O": 1.92, "Co–O": 2.06, "Ca–O": 2.31}, "neighbours": {"Ca": "7 O (5 at 2.31 to 2.41 and 2 at 2.83 Å) [4 more O at 3.10 to 3.13 Å]", "Co": "6 O (4 at 2.06 and 2 at 2.12 Å) [CoO₆ octahedron, angles 86 to 94°]", "W": "6 O at 1.92 Å [WO₆ octahedron]", "O1": "1 W at 1.92 Å, 1 Co at 2.12 Å and 3 Ca (1 at 2.31 and 2 at 2.83 Å)", "O2": "1 W at 1.92 Å, 1 Co at 2.06 Å (W–O–Co 155°) and 2 Ca at 2.40 and 2.41 Å"}, "shortest_distances_of_other_pairs_Å": {"Ca–W": 3.27, "Ca–Co": 3.29, "Ca–Ca": 3.74, "Co–W": 3.89}, "lowest_mixture_of_other_formulas": [{"formula": "Ca3WO6", "space_group": "R-3", "share_of_atoms": 0.5, "formation_energy_eV_per_atom": -3.064, "structure_is_from": "the Materials Project"}, {"formula": "CaWO4", "space_group": "I4_1/a", "share_of_atoms": 0.3, "formation_energy_eV_per_atom": -2.815, "structure_is_from": "the Materials Project"}, {"formula": "CoO", "space_group": "P6_3mc", "share_of_atoms": 0.2, "formation_energy_eV_per_atom": -1.233, "structure_is_from": "the Materials Project"}], "energy_above_that_mixture_meV_per_atom": 15}, "measured": ["Measured on Ca2CoWO6 (P21/c): volume 11.67 Å³/atom (diffraction)."], "notes_on_the_results": {"notes": ["Through its 7 O, Ca shares edges with 4 Ca, 3 Co and 3 W, and corners with 2 Ca, 1 Co and 1 W. Through its 6 O, Co shares edges with 6 Ca, and corners with 2 Ca and 6 W. Through its 6 O, W shares edges with 6 Ca, and corners with 2 Ca and 6 Co.", "The crystal lies 26 meV per atom above another structure of this formula, a measured one (COD 7222332) in space group P2_1/c. That structure has a formation energy of −2.634 eV per atom and 11.7 Å³ per atom, and is listed with 20 atoms in its primitive cell. On its own mesh of k-points, that structure's gap is 2.7 eV in r²SCAN+U (a full calculation may find another magnetic order, and a gap that differs by about 1 eV).", "The Ca₃WO₆ in the mixture lies 8 meV per atom below a measured form, which is in space group P2_1/c (COD 1563081).", "The CoO in the mixture lies 4 meV per atom below its usual form, which is in space group Fm-3m (COD 1533087).", "Occupations of the d shells' natural orbitals, out of 1 for each spin, with U = 2.3 eV on Co and 3 eV on W: Co, majority 1.00 × 2, 0.99 × 3 and minority 0.99 × 2, 0.12 × 2, 0.04; W, 0.40 × 2, 0.36, 0.35, 0.34 in both spins.", "The electrons with a U may settle in several states, and this is the lowest that a search found in this cell."]}, "run_times": {"relaxation_and_ground_state": ["The learned potential PET-OMat, first guess at the structure, which DFT may not use (10 atoms): 9 s on 4 vCPUs (Intel Xeon).", "r²SCAN+U single point, 14 runs: from 4 s (10 atoms, 72 k-points, light settings) to 45 s (20 atoms, 36 k-points, spin-polarised, light settings) on 4 vCPUs, summing to 4.9 min.", "r²SCAN+U single point, 5 runs (spin-polarised): from 5 s (20 atoms, 48 k-points, light settings) to 26 s (20 atoms, 192 k-points) on 16 vCPUs, summing to 78 s.", "r²SCAN+U search for the lowest filling of the orbitals, 2 runs (spin-polarised, light settings): 29 s (20 atoms, 15 k-points) and 66 s (10 atoms, 3×3×3 k-mesh) on 4 vCPUs (Intel Xeon).", "r²SCAN+U relaxation (10 atoms, 72 k-points, spin-polarised, 6 steps): 7 s on 16 vCPUs (AMD EPYC).", "r²SCAN+U single point with band energies, 2 runs (20 atoms, 192 k-points, spin-polarised): 27 s (bands at 97 k-points) and 65 s (bands at 32 k-points) on 16 vCPUs.", "r²SCAN+U single point with band energies (20 atoms, 24 k-points, bands at 10 k-points, spin-polarised): 42 s on 4 vCPUs (Intel Xeon).", "r²SCAN+U+SOC single point with band energies (20 atoms, 24 k-points, bands at 10 k-points): 38 s on 16 vCPUs (Intel Xeon).", "Together these used 87 vCPU-minutes."]}}